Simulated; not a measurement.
{"formula": "LaBiS3", "space_group": "P2_1/m", "property": "phonon spectrum", "method": {"name": "harmonic phonons by finite displacements in r²SCAN+rVV10", "program": "The DFT code for the forces and phonopy 4.13 for the interpolation, with our own scripts for the force constants and sums", "known_error": "In our tests of r²SCAN on insulators without moments, the highest optical frequency at Γ, without any longitudinal shift, was typically 1.3% from the measured one (91 crystals) and the entropy at 298 K 1.2% (62), with nine in ten within about 6 and 4%, but one soft polar mode was 30% too low."}, "notes": ["The force constants are from frozen waves at 8 distinct wavevectors, on a superlattice that is at least 8 Å across.", "The LO–TO splitting is from Born charges and ε∞ found by perturbation theory with r²SCAN.", "The optical frequencies at Γ are without the shift of the longitudinal modes.", "The sums over the modes are given whether or not the crystal survives to each temperature, and leave out anharmonicity and thermal expansion.", "An instability between the calculated wavevectors could be missed, as could a weak one to a uniform strain.", "The Debye temperature is that of a Debye spectrum with the same mean frequency, and can lie far from the usual one, which rests on the sound waves.", "The dispersion's lines are in the reciprocal axes of the conventional cell, and run from Γ up to the wave that doubles the primitive cell. A point with * is interpolated, which is least sure for the lowest branches, and can make a real mode imaginary. At ζ = 0 the longitudinal modes have their shift for that direction. On a superlattice under 10 Å across, a low mode with * can be off by half or more, as one was in our test of HfVGe. Here the interpolation may well make the lowest modes too soft.", "Wavevectors q are in the reciprocal axes of the conventional cell.", "The vibrations are calculated without spin–orbit coupling, which can shift them with such heavy atoms.", "The remaining notes are on the crystal's structure and ground state.", "Without spin–orbit coupling, the gap in r²SCAN+rVV10 of a compound of Pb, Bi or Po can be far wider than the real one, as it is in PbTe and Bi₂Te₃.", "With spin–orbit coupling a gap in r²SCAN+rVV10 is usually too narrow, so it needn't be nearer the real one than the gap without."], "caution": "Some of these results are doubtful; see the notes after them.", "values": {"has_imaginary_modes": false, "highest_frequency_cm-1": 348, "optical_frequencies_at_gamma_cm-1": [42, 47, 50, 68, 75, 99, 111, 122, 127, 139, 143, 156, 167, 174, 186, 186, 196, 202, 204, 208, 215, 219, 235, 250, 256, 306, 307], "highest_longitudinal_frequency_at_gamma_cm-1": 348, "frequencies_at_zone_boundary_cm-1": {"q = (0, 0, 1/2)": [31, 38, 38, 41, 59, 60, 67, 69, 92, 102, 124, 128, 128, 145, 160, 169, 172, 179, 190, 202, 204, 217, 225, 229, 236, 238, 252, 271, 298, 346], "q = (1/2, 0, 0)": [32, 34, 39, 44, 55, 66, 75, 76, 92, 101, 114, 138, 153, 156, 156, 169, 172, 191, 196, 202, 204, 209, 210, 212, 238, 248, 258, 266, 302, 315], "q = (1/2, 0, 1/2)": [34, 40, 42, 56, 60, 62, 77, 91, 94, 99, 114, 129, 131, 150, 154, 156, 167, 174, 192, 195, 214, 219, 225, 234, 235, 238, 262, 265, 310, 322], "q = (0, 1/2, 0)": [52, 52, 63, 63, 79, 79, 87, 87, 104, 104, 143, 143, 145, 145, 165, 165, 173, 173, 188, 188, 204, 204, 220, 220, 232, 232, 252, 252, 292, 292], "q = (0, 1/2, 1/2)": [53, 53, 60, 60, 74, 74, 92, 92, 93, 93, 135, 135, 145, 145, 158, 158, 181, 181, 190, 190, 214, 214, 224, 224, 234, 234, 257, 257, 285, 285], "q = (1/2, 1/2, 1/2)": [56, 56, 59, 59, 68, 68, 91, 91, 101, 101, 137, 137, 153, 153, 166, 166, 173, 173, 191, 191, 208, 208, 224, 224, 242, 242, 253, 253, 282, 282], "q = (1/2, 1/2, 0)": [56, 56, 62, 62, 78, 78, 94, 94, 100, 100, 142, 142, 152, 152, 160, 160, 169, 169, 190, 190, 206, 206, 219, 219, 238, 238, 249, 249, 289, 289]}, "dispersion_cm-1": {"(ζ, 0, 0)": {"ζ = 0": [0, 0, 0, 42, 47, 50, 68, 75, 104, 111, 122, 127, 139, 156, 162, 174, 186, 186, 193, 202, 204, 208, 215, 219, 235, 250, 255, 267, 306, 311], "ζ = 1/4*": [17, 24, 41, 41, 52, 53, 68, 75, 102, 104, 120, 137, 139, 156, 165, 166, 178, 190, 197, 202, 202, 209, 214, 214, 237, 249, 256, 267, 304, 314], "ζ = 1/2": [32, 34, 39, 44, 55, 66, 75, 76, 92, 101, 114, 138, 153, 156, 156, 169, 172, 191, 196, 202, 204, 209, 210, 212, 238, 248, 258, 266, 302, 315]}, "(0, ζ, 0)": {"ζ = 0": [0, 0, 0, 42, 47, 60, 68, 75, 99, 111, 122, 139, 143, 156, 167, 170, 174, 186, 196, 202, 204, 208, 215, 219, 235, 250, 256, 282, 306, 307], "ζ = 1/4*": [33, 38, 49, 65, 73, 78, 93, 98, 104, 107, 120, 128, 156, 157, 162, 170, 181, 185, 193, 196, 197, 205, 217, 220, 222, 239, 244, 277, 295, 297], "ζ = 1/2": [52, 52, 63, 63, 79, 79, 87, 87, 104, 104, 143, 143, 145, 145, 165, 165, 173, 173, 188, 188, 204, 204, 220, 220, 232, 232, 252, 252, 292, 292]}, "(0, 0, ζ)": {"ζ = 0": [0, 0, 0, 42, 47, 50, 68, 75, 100, 115, 122, 127, 139, 154, 156, 173, 174, 186, 186, 202, 204, 208, 215, 219, 235, 246, 250, 264, 306, 348], "ζ = 1/4*": [20, 21, 40, 44, 53, 53, 61, 72, 90, 112, 127, 128, 133, 146, 160, 171, 175, 182, 188, 202, 203, 213, 218, 221, 236, 244, 251, 267, 303, 347], "ζ = 1/2": [31, 38, 38, 41, 59, 60, 67, 69, 92, 102, 124, 128, 128, 145, 160, 169, 172, 179, 190, 202, 204, 217, 225, 229, 236, 238, 252, 271, 298, 346]}}, "density_of_states": {"bin_width_cm-1": 20, "percent_of_modes": [0, 2, 9, 9, 8, 5, 6, 8, 10, 9, 10, 8, 6, 2, 4, 2, 1, 0]}, "mean_frequency_cm-1": 159, "mean_frequency_by_element_cm-1": {"La": 108, "Bi": 78, "S": 204}, "debye_temperature_of_the_mean_frequency_K": 306, "widest_gap_cm-1": 0, "zero_point_energy_meV_per_atom": 29.7, "vibrational_free_energy_meV_per_atom": {"50 K": 29, "100 K": 24, "200 K": 3, "298 K": -29, "600 K": -170, "1000 K": -417}, "vibrational_entropy_J_per_K_mol_atoms": {"50 K": 4.8, "100 K": 13.2, "200 K": 26.7, "298 K": 35.8, "600 K": 52.7, "1000 K": 65.4}, "isochoric_heat_capacity_J_per_K_mol_atoms": {"50 K": 8.1, "100 K": 16.2, "200 K": 22.0, "298 K": 23.5, "600 K": 24.6, "1000 K": 24.8}, "isochoric_specific_heat_at_298_K_J_per_g_K": 0.265, "mean_on_site_force_constant_N_per_m": {"La": 113, "Bi": 97, "S": 84}, "rms_displacement_along_one_axis_at_298_K_Å": null, "rms_displacement_along_one_axis_at_0_K_Å": null, "rms_displacement_by_axis_at_298_K_Å": null}, "structure": {"cell": {"a": 7.97, "b": 4.048, "c": 8.064, "beta": 93.27}, "sites": [["La", "2e", 0.1256, 0.25, 0.2798], ["Bi", "2e", 0.6529, 0.25, 0.1694], ["S", "2e", 0.1205, 0.25, 0.8942], ["S", "2e", 0.6108, 0.25, 0.8223], ["S", "2e", 0.8198, 0.25, 0.4729]], "relaxed_in": "r²SCAN+rVV10", "starting_structure": "a calculated one from the Alexandria database"}, "ground_state": {"method": "r²SCAN+rVV10", "program": "dft", "energy_above_hull_meV_per_atom": 45, "magnetic_order": "none"}, "notes_on_the_results": {"notes": ["No mode is imaginary at the wavevectors that were calculated. Between them the interpolation dips to 4i cm⁻¹ in a few modes, which is probably its own error.", "The zone's boundary is listed only where a wave doubles the cell. The softest mode there has 88% of its kinetic energy on Bi, and moves the atoms mostly along b. Bi moves furthest.", "The spectrum has no gap wider than 6 cm⁻¹.", "The displacements are unsettled and may be far off, and the sums at 50 to 200 K are less sure than the rest, since they rest on the longest waves, which the interpolation makes too soft.", "The remaining notes are on the crystal's structure and ground state.", "The crystal lies 45 meV per atom above another structure of this formula, one built by analogy with a form of LaTmS₃, in space group P2_1/m too but with its atoms arranged differently."]}, "run_times": {"this_property": ["r²SCAN+rVV10 single point (10 atoms, 96 k-points): 19 s on 4 vCPUs (AMD EPYC).", "r²SCAN+rVV10 single point, 82 runs: from 8 s (10 atoms, 96 k-points) to 26 s (20 atoms, 48 k-points) on 16 vCPUs (AMD EPYC), summing to 22 min.", "r²SCAN DFPT permittivity and Born charges with their ground state (10 atoms, 72 k-points, further k-points of its own for the field's response): 31 s on 16 vCPUs (AMD EPYC).", "phonopy, phonon spectrum and thermal properties from given force constants (10 atoms): 3 s on 4 vCPUs (AMD EPYC).", "phonopy, phonon density of states from given force constants (10 atoms): 2 s on 4 vCPUs (AMD EPYC).", "phonopy, phonon dispersion from given force constants (10 atoms): 2 s on 4 vCPUs (AMD EPYC).", "Together these used 5.9 vCPU-hours."]}}